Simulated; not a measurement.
{"formula": "CdCr2Se4", "space_group": "Fd-3m", "property": "the electronic and static permittivities, Born charges and optical vibrations at Γ", "method": {"name": "the dielectric response, starting from the crystal as relaxed in r²SCANh", "program": "our DFT code", "run_in": "PBEsol+U", "as_run": ["Perturbation theory here doesn't take r²SCANh with spin, so the crystal was relaxed again in PBEsol+U, with a U of 2.8 eV on Cr. Its cell is then 1.1% smaller, and its gap on the k-mesh is 0.28 eV."], "in_general": "Perturbation theory gives the electronic permittivity and Born charges, without dispersion corrections. Where it can't take the ground state's functional, the crystal is relaxed in another. Harmonic vibrations give the ions' part. Against measurements, r²SCAN's electronic permittivity was typically 5% off (HSE06's 2%), at worst 31% high or 66% low, and the top frequency 3%. Across 120 crystals, r²SCAN's static permittivity was typically 4% off below 20, and 21% above. Our DFT code gives the electrons' response and force constants. A repeat uses VASP. Our own scripts take slopes where VASP gives only forces or Berry phases, impose symmetry and sum rules, find the modes, and apply Gonze and Lee's formulas.", "caveats": ["In our tests on other crystals, without a U, PBEsol's electronic permittivity was typically 10% above measurement, and more at narrow gaps."]}, "notes": ["Our DFT code calculated the response to a field and the vibrations at Γ by perturbation theory in PBEsol+U, for the relaxed crystal, in its magnetic order."], "structure": {"origin_choice": 2, "cell": {"a": 10.801}, "sites": [["Cd", "8a", 0.125, 0.125, 0.125], ["Cr", "16d", 0.5, 0.5, 0.5], ["Se", "32e", 0.2645, 0.2645, 0.2645]], "relaxed_in": "r²SCANh", "starting_structure": "a measured one from the Crystallography Open Database"}, "values": {"electronic_permittivity": 11.93, "static_permittivity": 13.8, "refractive_index": 3.453, "birefringence": 0, "lowest_optical_vibration_at_Γ_in_cm⁻¹": 77, "highest_vibration_at_Γ_without_the_longitudinal_shift_in_cm⁻¹": 294, "highest_vibration_at_Γ_with_the_longitudinal_shift_in_cm⁻¹": 294}, "notes_on_the_results": {"notes": ["Perturbation theory here doesn't take r²SCANh with spin, so the crystal was relaxed again in PBEsol+U, with a U of 2.8 eV on Cr. Its cell is then 1.1% smaller, and its gap on the k-mesh is 0.28 eV. In our tests on other crystals, without a U, PBEsol's electronic permittivity was typically 10% above measurement, and more at narrow gaps.", "Electronic permittivity ε∞, with the ions held: 11.93. Well below the gap and above the vibrations, the mean gives a refractive index of 3.453.", "Born charges in e, as means over directions: Cd +2.18, Cr +1.53 (principal values +0.80, +0.80 and +2.98), Se −1.31.", "Static permittivity, with the ions free and the cell held: 13.8. Of the 1.91 that the ions add to the mean, 0.92 comes from the vibration at 272 cm⁻¹ (kinetic energy 75% Cr and 25% Se), 0.68 from that at 77 cm⁻¹ (47% Cd, 41% Se and 12% Cr) and 0.30 from that at 179 cm⁻¹ (51% Se, 31% Cd and 17% Cr). The polar vibrations' mean frequency, weighted by what each adds and taken over inverse squares, is 118 cm⁻¹.", "Optical vibrations at Γ, without the longitudinal shift, in cm⁻¹: 77* (×3), 81 (×3), 83 (×3), 136 (×2), 137 (×3), 147 (×2), 158 (×3), 179* (×3), 204, 208 (×3), 221, 241 (×2), 249 (×3), 272* (×3), 285* (×3), 294. Those marked * are infrared-active. The lowest one's kinetic energy is 47% Cd, 41% Se and 12% Cr, and the highest one's 90% Cr. With the field that a long polar wave brings, the polar vibrations reach 285 cm⁻¹ at most, so the highest frequency is still the 294 of one that isn't polar."]}, "run_times": {"this_calculation": ["Our DFT code, PBEsol+U single point, 14 runs (14 atoms, spin-polarised): from 4 s (16 k-points, light settings) to 61 s (3×3×3 k-mesh) on 4 vCPUs, summing to 4.6 min.", "Our DFT code, PBEsol+U search for the lowest filling of the orbitals, 2 runs (14 atoms, 2×2×2 k-mesh, spin-polarised, light settings): 10 to 14 s each on 4 vCPUs.", "Our DFT code, PBEsol+U relaxation (14 atoms, 4×4×4 k-mesh, spin-polarised, 4 steps): 1.9 min on 4 vCPUs (AMD EPYC).", "Our DFT code, PBEsol+U single point with band energies, 2 runs (14 atoms, 5×5×5 k-mesh, spin-polarised): 27 s (bands at 33 k-points) and 65 s (bands at 19 k-points) on 4 vCPUs (AMD EPYC).", "Our DFT code, PBEsol+U DFPT Γ-point phonons, permittivity and Born charges with their ground state (14 atoms, 5×5×5 k-mesh, 10×10×10 k-mesh for the field's response in a reduced basis, spin-polarised): 6.0 min on 32 vCPUs (AMD EPYC).", "Together these used 3.8 vCPU-hours."]}}